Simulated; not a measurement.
{"formula": "ZrTa4Ru5", "space_group": "P4/mmm", "property": "Bader charges", "method": {"name": "r²SCAN, with Bader's analysis of the density", "program": "our DFT code", "known_error": "In our tests on over 100 crystals, our DFT code's and VASP's mean charges of an element differed by 0.01 e in the median, and by about 0.3 e at most, in perchlorates, where our DFT code's match a calculation with all the electrons."}, "notes": ["Sites are numbered by element in the order of the structure's list, and are given only where an element's atoms differ by 0.05 e or more.", "A Bader charge is not an oxidation state: in a salt it's usually smaller, and in an alloy it also counts how the atoms share the space.", "Our own script averages the atoms' charges, and gives any maximum of the density on a bond between two like atoms of a non-metal or metalloid to those atoms.", "Electrons between the atoms, as in an electride, count as an atom's unless the density has a maximum there.", "The values leave out spin–orbit coupling."], "caution": "The crystal's structure or ground state is in some doubt; see the notes after the results.", "structure": {"cell": {"a": 3.096, "c": 16.844}, "sites": [["Zr", "1a", 0, 0, 0], ["Ta", "2g", 0, 0, 0.2048], ["Ta", "2g", 0, 0, 0.4022], ["Ru", "1d", 0.5, 0.5, 0.5], ["Ru", "2h", 0.5, 0.5, 0.1173], ["Ru", "2h", 0.5, 0.5, 0.3048]], "relaxed_in": "r²SCAN", "starting_structure": "a calculated one from the Alexandria database"}, "values": {"mean_charges_e": {"Zr": 1.42, "Ta": 1.23, "Ru": -1.27}, "charges_of_unlike_sites_e": {"Ta1": 1.27, "Ta2": 1.2, "Ru1": -1.19, "Ru2": -1.38, "Ru3": -1.2}, "mean_basin_volumes_Å3": {"Zr": 14.3, "Ta": 13.3, "Ru": 18.8}}, "ground_state": {"method": "r²SCAN", "program": "our DFT code", "energy_above_hull_meV_per_atom": 63, "magnetic_order": "ferromagnetic"}, "notes_on_the_results": {"notes": ["The remaining notes are on the crystal's structure and ground state.", "DFT often gives a metal weak moments that the real one lacks, so this one's may not be real."]}, "run_times": {"this_property": ["Our DFT code, r²SCAN single point with Bader charges (10 atoms, 512 k-points, spin-polarised): 2.1 min on 4 vCPUs (Intel Xeon)."]}}